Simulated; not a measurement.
{"material": "MoTeSe on Mo₀.₂₅W₀.₇₅Se₂", "family": "stacked monolayers of transition-metal dichalcogenides", "design": {"first": "Mo0.25W0.75Se2", "second": "MoTeSe"}, "what": "The band offsets of one monolayer on another. The barrier for an electron is the second sheet's conduction edge less the first's, and for a hole the first's valence edge less the second's. Where a sheet's two faces are of different elements, the one named last faces the other sheet. A polar sheet's free structure may be given either way up. No sheet's stability was tested. Structures are Cartesian, in Å.", "method": "Each free sheet is relaxed in r²SCAN+rVV10 within its structure type, after a rough relaxation in PBEsol. Its band edges against the vacuum are HSE06's, with r²SCAN's shift by spin–orbit coupling. A slightly strained common cell, relaxed in r²SCAN+rVV10, adds the dipole that joining makes. It stands for a twisted or incommensurate stack, on which the spacing and binding depend. The sheets' mixing of states and screening of each other are left out, as are excitons, and an alloy is one ordered cell. All is in VASP, without spin polarisation.", "check_against_measurements": {"summary": "Five measured barriers for electrons, all between dichalcogenides of Mo, W or Pt, were missed by 0.07 eV on average, and the difference between two that share a sheet by 0.13 eV, against 0.29 for predicting no change. Three are differences of excitons' energies that neglect their binding, so are probably too small (Baranowski 2017, Catanzaro 2023, Zhao 2024), one is converted from a valence offset (Li 2021, with Goryca 2019's gaps), and the only one from tunnelling spectra was missed by 0.26 eV (Zhang 2025). No polar sheet, no sheet of Zr, Hf or Pd, and no gap or binding energy was checked.", "properties": {"barrier for electrons": {"bar": "missed, with only five measured junctions and four independent changes, where it asks for six of each (their error in a change was 0.13 eV, against 0.29 for predicting none)", "least_change_taken_as_resolved": "0.3 eV"}}, "failed": {"barrier for holes": "an error in a change of 1.12 eV, against a bar of 0.35 and 1.07 for predicting no change, mostly through three doubtful measurements among nine"}}, "first": {"name": "Mo0.25W0.75Se2", "formula": "MoW3Se8", "structure_type": "trigonal prisms, with the metals ordered in a 2×2 cell", "edges_against_the_facing_vacuum_eV": {"r2SCAN": {"valence": -5.37, "conduction": -3.743}, "HSE06": {"valence": -5.562, "conduction": -3.591}, "HSE06_with_spin_orbit_shift": {"valence": -5.36, "conduction": -3.618}}, "edges_in_this_cell's_zone": ["K", "K"], "gap_eV": 1.741, "least_direct_gap_eV": 1.741, "vacuum_rise_from_far_to_facing_side_eV": -0.0, "before_relaxing": {"symbols": ["Se", "Mo", "Se", "Se", "W", "Se", "Se", "W", "Se", "Se", "W", "Se"], "cell": [[6.7072, 0.0, 0.0], [-3.3536, 5.808606, 0.0], [0.0, 0.0, 17.349461]], "positions": [[-0.0, 1.936202, 7.0], [0.0, 0.0, 8.674731], [-0.0, 1.936202, 10.349461], [-1.6768, 4.840505, 7.0], [-1.6768, 2.904303, 8.674731], [-1.6768, 4.840505, 10.349461], [3.3536, 1.936202, 7.0], [3.3536, 0.0, 8.674731], [3.3536, 1.936202, 10.349461], [1.6768, 4.840505, 7.0], [1.6768, 2.904303, 8.674731], [1.6768, 4.840505, 10.349461]]}, "relaxed": {"symbols": ["Se", "Mo", "Se", "Se", "W", "Se", "Se", "W", "Se", "Se", "W", "Se"], "cell": [[6.612208, 0.0, 0.0], [-3.306104, 5.72634, 0.0], [0.0, 0.0, 17.330514]], "positions": [[-0.0, 1.909514, 7.0], [-0.0, 0.0, 8.665257], [-0.0, 1.909514, 10.330514], [-1.652416, 4.771583, 7.0], [-1.647469, 2.866394, 8.665257], [-1.652416, 4.771583, 10.330514], [3.306104, 1.90878, 7.003111], [-0.0, 5.719893, 8.665257], [3.306104, 1.90878, 10.327403], [1.652416, 4.771583, 7.0], [1.647469, 2.866394, 8.665257], [1.652416, 4.771583, 10.330514]]}}, "second": {"name": "MoTeSe", "formula": "MoTeSe", "structure_type": "trigonal prisms, like MoS₂", "edges_against_the_facing_vacuum_eV": {"r2SCAN": {"valence": -5.721, "conduction": -4.343}, "HSE06": {"valence": -5.924, "conduction": -4.208}, "HSE06_with_spin_orbit_shift": {"valence": -5.808, "conduction": -4.215}}, "edges_in_this_cell's_zone": ["K", "K"], "gap_eV": 1.592, "least_direct_gap_eV": 1.592, "vacuum_rise_from_far_to_facing_side_eV": 0.82, "before_relaxing": {"symbols": ["Se", "Mo", "Te"], "cell": [[3.3536, 0.0, 0.0], [-1.6768, 2.904303, 0.0], [0.0, 0.0, 17.613473]], "positions": [[-0.0, 1.936202, 7.0], [0.0, 0.0, 8.674731], [-0.0, 1.936202, 10.613473]]}, "relaxed": {"symbols": ["Se", "Mo", "Te"], "cell": [[3.423682, 0.0, 0.0], [-1.711841, 2.964995, 0.0], [0.0, 0.0, 17.458476]], "positions": [[-0.0, 1.976664, 7.0], [-0.0, 0.0, 8.606471], [-0.0, 1.976664, 10.458476]]}}, "alignment": "type II, with electrons in MoTeSe and holes in Mo₀.₂₅W₀.₇₅Se₂, 1.20 eV apart", "barriers_from_first_into_second_eV": {"electron": -0.537, "hole": 0.388}, "stack": {"principal_strains": [[-0.0107, -0.0107], [0.011, 0.011]], "spacing_A": 3.519, "rigid_binding_meV_per_A2": 17.53, "rise_of_second_sheet_by_the_dipole_eV": 0.06, "before_relaxing": {"symbols": ["Se", "Mo", "Se", "Se", "W", "Se", "Se", "W", "Se", "Se", "W", "Se", "Se", "Mo", "Se", "Se", "W", "Se", "Se", "W", "Se", "Se", "W", "Se", "Se", "Mo", "Se", "Se", "W", "Se", "Se", "W", "Se", "Se", "W", "Se", "Se", "Mo", "Se", "Se", "W", "Se", "Se", "W", "Se", "Se", "W", "Se", "Se", "Mo", "Se", "Se", "W", "Se", "Se", "W", "Se", "Se", "W", "Se", "Se", "Mo", "Se", "Se", "W", "Se", "Se", "W", "Se", "Se", "W", "Se", "Se", "Mo", "Se", "Se", "W", "Se", "Se", "W", "Se", "Se", "W", "Se", "Se", "Mo", "Te", "Se", "Mo", "Te", "Se", "Mo", "Te", "Se", "Mo", "Te", "Se", "Mo", "Te", "Se", "Mo", "Te", "Se", "Mo", "Te", "Se", "Mo", "Te", "Se", "Mo", "Te", "Se", "Mo", "Te", "Se", "Mo", "Te", "Se", "Mo", "Te", "Se", "Mo", "Te", "Se", "Mo", "Te", "Se", "Mo", "Te", "Se", "Mo", "Te", "Se", "Mo", "Te", "Se", "Mo", "Te", "Se", "Mo", "Te", "Se", "Mo", "Te", "Se", "Mo", "Te", "Se", "Mo", "Te", "Se", "Mo", "Te", "Se", "Mo", "Te", "Se", "Mo", "Te"], "cell": [[17.307353, 0.0, 0.0], [8.653678, 14.988608, 0.0], [0.0, 0.0, 24.06499]], "positions": [[16.07159, 11.419343, 7.0], [14.834875, 12.847378, 8.665257], [16.07159, 11.419343, 10.330514], [19.161, 10.34914, 7.0], [17.923387, 11.770736, 8.665257], [19.161, 10.34914, 10.330514], [13.598635, 9.278662, 7.003111], [18.539418, 8.56974, 8.665257], [13.598635, 9.278662, 10.327403], [16.689472, 8.208734, 7.0], [15.459258, 9.636739, 8.665257], [16.689472, 8.208734, 10.330514], [22.252787, 9.278113, 7.0], [21.016072, 10.706149, 8.665257], [22.252787, 9.278113, 10.330514], [8.034844, 8.20791, 7.0], [6.797231, 9.629507, 8.665257], [8.034844, 8.20791, 10.330514], [19.779833, 7.137432, 7.003111], [7.413262, 6.428511, 8.665257], [19.779833, 7.137432, 10.327403], [5.563316, 6.067504, 7.0], [4.333102, 7.495509, 8.665257], [5.563316, 6.067504, 10.330514], [11.126632, 7.136883, 7.0], [9.889917, 8.564919, 8.665257], [11.126632, 7.136883, 10.330514], [14.216041, 6.06668, 7.0], [12.978428, 7.488277, 8.665257], [14.216041, 6.06668, 10.330514], [8.653677, 4.996203, 7.003111], [13.594459, 4.287281, 8.665257], [8.653677, 4.996203, 10.327403], [11.744514, 3.926274, 7.0], [10.5143, 5.354279, 8.665257], [11.744514, 3.926274, 10.330514], [17.307829, 4.995654, 7.0], [16.071114, 6.423689, 8.665257], [17.307829, 4.995654, 10.330514], [3.089886, 3.92545, 7.0], [19.159625, 5.347047, 8.665257], [3.089886, 3.92545, 10.330514], [14.834874, 2.854973, 7.003111], [2.468304, 2.146051, 8.665257], [14.834874, 2.854973, 10.327403], [17.925711, 1.785044, 7.0], [16.695497, 3.213049, 8.665257], [17.925711, 1.785044, 10.330514], [6.181673, 2.854424, 7.0], [4.944958, 4.282459, 8.665257], [6.181673, 2.854424, 10.330514], [9.271083, 1.784221, 7.0], [8.03347, 3.205818, 8.665257], [9.271083, 1.784221, 10.330514], [3.708719, 0.713743, 7.003111], [8.649501, 0.004821, 8.665257], [3.708719, 0.713743, 10.327403], [15.453233, 14.632423, 7.0], [5.569341, 1.07182, 8.665257], [15.453233, 14.632423, 10.330514], [12.36287, 0.713194, 7.0], [11.126156, 2.14123, 8.665257], [12.36287, 0.713194, 10.330514], [24.105958, 14.631599, 7.0], [14.214667, 1.064588, 8.665257], [24.105958, 14.631599, 10.330514], [18.543594, 13.561122, 7.003111], [23.484376, 12.8522, 8.665257], [18.543594, 13.561122, 10.327403], [21.63443, 12.491193, 7.0], [20.404216, 13.919198, 8.665257], [21.63443, 12.491193, 10.330514], [9.890393, 13.560573, 7.0], [0.0, 0.0, 8.665257], [9.890393, 13.560573, 10.330514], [12.979803, 12.490369, 7.0], [11.742189, 13.911966, 8.665257], [12.979803, 12.490369, 10.330514], [7.417438, 11.419892, 7.003111], [12.35822, 10.71097, 8.665257], [7.417438, 11.419892, 10.327403], [10.508275, 10.349963, 7.0], [9.278061, 11.777968, 8.665257], [10.508275, 10.349963, 10.330514], [8.963678, 11.161646, 13.606514], [7.232942, 12.160886, 15.212985], [8.963678, 11.161646, 17.06499], [12.425149, 11.161646, 13.606514], [10.694413, 12.160886, 15.212985], [12.425149, 11.161646, 17.06499], [15.886619, 11.161646, 13.606514], [14.155883, 12.160886, 15.212985], [15.886619, 11.161646, 17.06499], [19.34809, 11.161646, 13.606514], [17.617354, 12.160886, 15.212985], [19.34809, 11.161646, 17.06499], [22.80956, 11.161646, 13.606514], [21.078825, 12.160886, 15.212985], [22.80956, 11.161646, 17.06499], [7.232943, 8.163924, 13.606514], [5.502207, 9.163165, 15.212985], [7.232943, 8.163924, 17.06499], [10.694413, 8.163924, 13.606514], [8.963677, 9.163165, 15.212985], [10.694413, 8.163924, 17.06499], [14.155884, 8.163924, 13.606514], [12.425148, 9.163165, 15.212985], [14.155884, 8.163924, 17.06499], [17.617354, 8.163924, 13.606514], [15.886618, 9.163165, 15.212985], [17.617354, 8.163924, 17.06499], [21.078825, 8.163924, 13.606514], [19.348089, 9.163165, 15.212985], [21.078825, 8.163924, 17.06499], [5.502207, 5.166202, 13.606514], [3.771471, 6.165443, 15.212985], [5.502207, 5.166202, 17.06499], [8.963678, 5.166202, 13.606514], [7.232942, 6.165443, 15.212985], [8.963678, 5.166202, 17.06499], [12.425148, 5.166202, 13.606514], [10.694412, 6.165443, 15.212985], [12.425148, 5.166202, 17.06499], [15.886619, 5.166202, 13.606514], [14.155883, 6.165443, 15.212985], [15.886619, 5.166202, 17.06499], [19.348089, 5.166202, 13.606514], [17.617353, 6.165443, 15.212985], [19.348089, 5.166202, 17.06499], [3.771471, 2.168481, 13.606514], [2.040736, 3.167722, 15.212985], [3.771471, 2.168481, 17.06499], [7.232942, 2.168481, 13.606514], [5.502206, 3.167722, 15.212985], [7.232942, 2.168481, 17.06499], [10.694413, 2.168481, 13.606514], [8.963677, 3.167722, 15.212985], [10.694413, 2.168481, 17.06499], [14.155883, 2.168481, 13.606514], [12.425147, 3.167722, 15.212985], [14.155883, 2.168481, 17.06499], [17.617354, 2.168481, 13.606514], [15.886618, 3.167722, 15.212985], [17.617354, 2.168481, 17.06499], [10.694414, 14.159367, 13.606514], [0.31, 0.17, 15.212985], [10.694414, 14.159367, 17.06499], [14.155884, 14.159367, 13.606514], [3.771471, 0.17, 15.212985], [14.155884, 14.159367, 17.06499], [17.617355, 14.159367, 13.606514], [7.232941, 0.17, 15.212985], [17.617355, 14.159367, 17.06499], [21.078825, 14.159367, 13.606514], [10.694412, 0.17, 15.212985], [21.078825, 14.159367, 17.06499], [24.540296, 14.159367, 13.606514], [14.155882, 0.17, 15.212985], [24.540296, 14.159367, 17.06499]]}, "relaxed": {"symbols": ["Se", "Mo", "Se", "Se", "W", "Se", "Se", "W", "Se", "Se", "W", "Se", "Se", "Mo", "Se", "Se", "W", "Se", "Se", "W", "Se", "Se", "W", "Se", "Se", "Mo", "Se", "Se", "W", "Se", "Se", "W", "Se", "Se", "W", "Se", "Se", "Mo", "Se", "Se", "W", "Se", "Se", "W", "Se", "Se", "W", "Se", "Se", "Mo", "Se", "Se", "W", "Se", "Se", "W", "Se", "Se", "W", "Se", "Se", "Mo", "Se", "Se", "W", "Se", "Se", "W", "Se", "Se", "W", "Se", "Se", "Mo", "Se", "Se", "W", "Se", "Se", "W", "Se", "Se", "W", "Se", "Se", "Mo", "Te", "Se", "Mo", "Te", "Se", "Mo", "Te", "Se", "Mo", "Te", "Se", "Mo", "Te", "Se", "Mo", "Te", "Se", "Mo", "Te", "Se", "Mo", "Te", "Se", "Mo", "Te", "Se", "Mo", "Te", "Se", "Mo", "Te", "Se", "Mo", "Te", "Se", "Mo", "Te", "Se", "Mo", "Te", "Se", "Mo", "Te", "Se", "Mo", "Te", "Se", "Mo", "Te", "Se", "Mo", "Te", "Se", "Mo", "Te", "Se", "Mo", "Te", "Se", "Mo", "Te", "Se", "Mo", "Te", "Se", "Mo", "Te", "Se", "Mo", "Te", "Se", "Mo", "Te"], "cell": [[17.307353, 0.0, 0.0], [8.653678, 14.988608, 0.0], [0.0, 0.0, 24.311785]], "positions": [[16.070962, 11.420573, 7.0], [14.83471, 12.849003, 8.678269], [16.072095, 11.422972, 10.35118], [19.162432, 10.349015, 7.000466], [17.924295, 11.770255, 8.677998], [19.161521, 10.344545, 10.355841], [13.599083, 9.278707, 7.004234], [18.538649, 8.568685, 8.679208], [13.597263, 9.282312, 10.356714], [16.688599, 8.207487, 7.000529], [15.458573, 9.63674, 8.678452], [16.684787, 8.207549, 10.356766], [22.252635, 9.279122, 7.001221], [21.016739, 10.705705, 8.679705], [22.253717, 9.279265, 10.361907], [8.035667, 8.207977, 7.000473], [6.798073, 9.630012, 8.680618], [8.040648, 8.208044, 10.355452], [19.779562, 7.137791, 7.004421], [7.412826, 6.428746, 8.677368], [19.778044, 7.136634, 10.35899], [5.562787, 6.066213, 7.000485], [4.332387, 7.496423, 8.680209], [5.562699, 6.070073, 10.356575], [11.125873, 7.137893, 7.000714], [9.891526, 8.564804, 8.678682], [11.126395, 7.134862, 10.358646], [14.216903, 6.066449, 7.001305], [12.978726, 7.488381, 8.68084], [14.216979, 6.06671, 10.362841], [8.653616, 4.996138, 7.002797], [13.594097, 4.287353, 8.680868], [8.651411, 4.994782, 10.347027], [11.744232, 3.925658, 7.000985], [10.51446, 5.353778, 8.678606], [11.742635, 3.922889, 10.36079], [17.307045, 4.996467, 7.000852], [16.070535, 6.422933, 8.67958], [17.310137, 4.996332, 10.359954], [3.091299, 3.926006, 7.000939], [19.159929, 5.347408, 8.679789], [3.091727, 3.926361, 10.36157], [14.835302, 2.855122, 7.003987], [2.470335, 2.145722, 8.679213], [14.83848, 2.857288, 10.354219], [17.925885, 1.783949, 7.000139], [16.696996, 3.213886, 8.678546], [17.928187, 1.781273, 10.352364], [6.181152, 2.854961, 7.000922], [4.944533, 4.283119, 8.679226], [6.178606, 2.857515, 10.359917], [9.272503, 1.784369, 7.000932], [8.033016, 3.204587, 8.678689], [9.271523, 1.7837, 10.361325], [3.708632, 0.713412, 7.004405], [8.650468, 0.004509, 8.680361], [3.707946, 0.710826, 10.358324], [15.452631, 14.631866, 7.001136], [5.568943, 1.072222, 8.681263], [15.455464, 14.632695, 10.360825], [12.361721, 0.714023, 7.000934], [11.125631, 2.141033, 8.679596], [12.36112, 0.716022, 10.361558], [24.106699, 14.632138, 7.000282], [14.213468, 1.066535, 8.67857], [24.103805, 14.63557, 10.353699], [18.543593, 13.560606, 7.004103], [23.483204, 12.852196, 8.679966], [18.547175, 13.558863, 10.355523], [21.634163, 12.489953, 7.00096], [20.404812, 13.918983, 8.679715], [21.633037, 12.49015, 10.361102], [9.889426, 13.560953, 7.000613], [-0.000387, -0.000873, 8.677027], [9.886165, 13.557917, 10.35736], [12.981001, 12.490809, 7.000858], [11.741795, 13.911098, 8.680093], [12.981353, 12.492106, 10.360003], [7.417165, 11.420141, 7.004431], [12.3585, 10.711798, 8.679655], [7.416784, 11.421125, 10.358516], [10.508277, 10.34848, 7.000969], [9.277337, 11.776357, 8.679707], [10.509453, 10.348189, 10.362353], [8.964057, 11.162561, 13.87402], [7.233308, 12.159776, 15.473737], [8.96363, 11.161512, 17.311244], [12.424388, 11.159309, 13.87398], [10.694594, 12.160744, 15.472079], [12.425132, 11.161673, 17.311205], [15.884938, 11.159424, 13.884646], [14.154626, 12.160872, 15.473062], [15.886631, 11.161601, 17.31177], [19.349974, 11.165894, 13.879914], [17.617283, 12.161709, 15.473299], [19.347823, 11.161612, 17.311598], [22.809696, 11.161233, 13.873503], [21.079505, 12.161494, 15.473673], [22.809529, 11.161626, 17.311436], [7.227998, 8.16448, 13.879992], [5.501183, 9.163446, 15.473873], [7.232976, 8.163679, 17.311594], [10.692845, 8.167246, 13.876783], [8.963309, 9.163643, 15.472667], [10.694311, 8.163843, 17.311406], [14.156954, 8.160337, 13.875781], [12.425382, 9.163275, 15.472581], [14.155944, 8.16407, 17.311429], [17.621848, 8.16395, 13.87873], [15.886918, 9.162067, 15.473482], [17.617213, 8.163958, 17.311465], [21.079687, 8.164031, 13.874197], [19.348754, 9.163532, 15.473063], [21.078623, 8.163872, 17.311307], [5.501389, 5.16108, 13.879041], [3.770975, 6.165363, 15.472098], [5.502291, 5.16631, 17.311517], [8.966787, 5.167571, 13.884387], [7.232344, 6.165271, 15.473351], [8.9635, 5.16621, 17.311785], [12.42684, 5.168442, 13.874439], [10.695265, 6.166513, 15.473543], [12.424908, 5.166149, 17.311397], [15.883867, 5.166925, 13.87464], [14.155951, 6.165289, 15.474129], [15.88665, 5.16601, 17.311417], [19.346869, 5.167171, 13.873053], [17.617484, 6.164977, 15.472491], [19.348042, 5.166119, 17.311139], [3.772164, 2.169511, 13.874543], [2.04119, 3.168727, 15.472838], [3.771369, 2.168524, 17.311403], [7.234753, 2.166481, 13.87558], [5.502593, 3.166967, 15.473598], [7.232966, 2.168499, 17.311425], [10.696848, 2.16902, 13.87398], [8.964405, 3.166941, 15.472886], [10.694244, 2.168456, 17.311195], [14.152887, 2.165694, 13.878215], [12.424632, 3.168019, 15.472835], [14.155862, 2.1684, 17.311491], [17.615153, 2.171929, 13.883098], [15.8854, 3.168104, 15.473563], [17.617271, 2.168303, 17.311746], [10.698988, 14.161923, 13.878047], [0.310574, 0.170027, 15.473308], [10.694109, 14.159381, 17.311483], [14.153438, 14.15957, 13.874821], [3.771751, 0.170701, 15.473939], [14.155789, 14.159204, 17.311445], [17.61355, 14.162355, 13.876705], [7.232381, 0.169765, 15.473623], [17.617369, 14.15912, 17.311369], [21.078192, 14.157668, 13.874005], [10.694467, 0.170252, 15.471863], [21.07884, 14.159458, 17.311244], [24.542737, 14.155642, 13.88195], [14.155482, 0.169371, 15.472943], [24.540318, 14.159488, 17.31169]]}}, "run_times": ["r²SCAN+rVV10 relaxation of a free sheet in VASP, on 5×5 k-points (12 atoms): 1,247 s on 16 vCPUs (Intel Xeon).", "r²SCAN and HSE06 bands of a free sheet in VASP, on 6×6 k-points (12 atoms): 261 s on 60 vCPUs (Intel Xeon).", "r²SCAN bands of a free sheet with spin–orbit coupling in VASP, on 6×6 k-points (12 atoms): 199 s on 60 vCPUs (Intel Xeon).", "r²SCAN+rVV10 relaxation of a free sheet in VASP, on 9×9 k-points (3 atoms): 276 s on 16 vCPUs (Intel Xeon).", "r²SCAN and HSE06 bands of a free sheet in VASP, on 18×18 k-points (3 atoms): 312 s on 16 vCPUs (Intel Xeon).", "r²SCAN bands of a free sheet with spin–orbit coupling in VASP, on 36×36 k-points (3 atoms): 416 s on 16 vCPUs (Intel Xeon).", "r²SCAN+rVV10 search for the stack's spacing in VASP, on 2×2 k-points (159 atoms): 12,551 s on 60 vCPUs (AMD EPYC).", "r²SCAN+rVV10 relaxation of the stack in VASP, on 2×2 k-points (159 atoms): 9,698 s on 60 vCPUs (AMD EPYC).", "r²SCAN+rVV10 energy and dipole of the stack in VASP, on 2×2 k-points (159 atoms): 5,747 s on 60 vCPUs (AMD EPYC).", "r²SCAN+rVV10 energy and dipole of the stack's lower sheet in VASP, on 2×2 k-points (84 atoms): 2,130 s on 60 vCPUs (AMD EPYC).", "r²SCAN+rVV10 energy and dipole of the stack's upper sheet in VASP, on 2×2 k-points (75 atoms): 3,348 s on 60 vCPUs (AMD EPYC)."]}